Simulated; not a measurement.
{"formula": "Na2UO3(IO3)4", "space_group": "C2", "property": "electric field gradients and quadrupole couplings", "method": {"name": "r²SCAN", "program": "dft", "known_error": "In our tests on 74 crystals, 83 quadrupole couplings of various elements lay typically 10% from the measured ones, and within 25% four times in five, though small ones can be far off."}, "notes": ["The gradients are for atoms at rest. Vzz is the tensor's principal value of largest size. A coupling is the size of eQVzz/h, for the isotope's tabulated quadrupole moment Q (Stone, IAEA, INDC(NDS)-0833, 2021). A site's number counts its element's sites in the structure's order. The gradients are calculated with harder PAW data than usual, which can change the gradients at elements other than U by about a tenth.", "Spin–orbit coupling is left out, which can move the gradients at and beside U and I. In our tests it moved some heavy elements' by next to nothing, and Bi's in Bi₂Se₃ by over half.", "The remaining notes are on the crystal's structure and ground state.", "Where empty 5f levels set the gap, that in r²SCAN can be far narrower than a hybrid functional's, and we haven't tested it against measurement."], "structure": {"cell": {"a": 11.275, "b": 8.398, "c": 7.633, "beta": 90.56}, "sites": [["Na", "2a", 0, 0, 0], ["Na", "2a", 0, 0.4668, 0], ["U", "2b", 0, 0.4759, 0.5], ["I", "4c", 0.2243, 0.7437, 0.7674], ["I", "4c", 0.245, 0.2379, 0.7738], ["O", "2b", 0, 0.2193, 0.5], ["O", "4c", 0.0638, 0.4802, 0.2817], ["O", "4c", 0.1353, 0.661, 0.586], ["O", "4c", 0.1272, 0.2541, 0.9316], ["O", "4c", 0.1406, 0.6678, 0.952], ["O", "4c", 0.151, 0.285, 0.5677], ["O", "4c", 0.1614, 0.94, 0.771], ["O", "4c", 0.1874, 0.9314, 0.2109]], "relaxed_in": "r²SCAN", "starting_structure": "a calculated one from the Materials Project"}, "values": {"sites": {"Na1": {"Vzz_1e21_V_per_m2": -0.79, "asymmetry": 0.13, "isotope": "23Na", "quadrupole_coupling_size_MHz": 1.99, "highest_NQR_line_MHz": 0.997}, "Na2": {"Vzz_1e21_V_per_m2": -0.38, "asymmetry": 0.58, "isotope": "23Na", "quadrupole_coupling_size_MHz": 0.949, "highest_NQR_line_MHz": 0.501}, "U": {"Vzz_1e21_V_per_m2": 87.0, "asymmetry": 0.51, "Vzz_axis": "towards a neighbouring O"}, "I1": {"Vzz_1e21_V_per_m2": -59.0, "asymmetry": 0.23, "isotope": "127I", "quadrupole_coupling_size_MHz": 981, "highest_NQR_line_MHz": 291}, "I2": {"Vzz_1e21_V_per_m2": -59.6, "asymmetry": 0.46, "isotope": "127I", "quadrupole_coupling_size_MHz": 992, "highest_NQR_line_MHz": 287}, "O1": {"Vzz_1e21_V_per_m2": 39.2, "asymmetry": 0.13, "isotope": "17O", "quadrupole_coupling_size_MHz": 24.3, "highest_NQR_line_MHz": 7.26}, "O2": {"Vzz_1e21_V_per_m2": 1.29, "asymmetry": 0.5, "isotope": "17O", "quadrupole_coupling_size_MHz": 0.799, "highest_NQR_line_MHz": 0.229}, "O3": {"Vzz_1e21_V_per_m2": 13.7, "asymmetry": 0.18, "isotope": "17O", "quadrupole_coupling_size_MHz": 8.45, "highest_NQR_line_MHz": 2.52}, "O4": {"Vzz_1e21_V_per_m2": 14.8, "asymmetry": 0.14, "isotope": "17O", "quadrupole_coupling_size_MHz": 9.17, "highest_NQR_line_MHz": 2.74}, "O5": {"Vzz_1e21_V_per_m2": 14.3, "asymmetry": 0.38, "isotope": "17O", "quadrupole_coupling_size_MHz": 8.84, "highest_NQR_line_MHz": 2.58}, "O6": {"Vzz_1e21_V_per_m2": 14.1, "asymmetry": 0.59, "isotope": "17O", "quadrupole_coupling_size_MHz": 8.74, "highest_NQR_line_MHz": 2.47}, "O7": {"Vzz_1e21_V_per_m2": 14.4, "asymmetry": 0.06, "isotope": "17O", "quadrupole_coupling_size_MHz": 8.94, "highest_NQR_line_MHz": 2.68}, "O8": {"Vzz_1e21_V_per_m2": 13.8, "asymmetry": 0.2, "isotope": "17O", "quadrupole_coupling_size_MHz": 8.55, "highest_NQR_line_MHz": 2.54}}}, "ground_state": {"method": "r²SCAN", "program": "dft", "energy_above_hull_meV_per_atom": 114, "magnetic_order": "none"}, "run_times": {"this_property": ["r²SCAN single point with electric field gradients (22 atoms, 128 k-points, 800 eV cutoff): 88 s on 16 vCPUs (Intel Xeon)."]}}